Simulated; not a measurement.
{"formula": "KLiHgTe2", "space_group": "I-4m2", "property": "band gap", "method": {"name": "HSE06, without phonons or spin–orbit coupling, but for the values that name the coupling", "program": "dft", "known_error": "In our tests on 150 semiconductors to which it gave 1 to 4 eV, HSE06 missed the measured gap by 0.3 eV on average, and was up to about 1 eV too narrow in ionic ones."}, "notes": ["The change that spin–orbit coupling makes to the gap is from HSE06 made self-consistent with it.", "In our tests on 16 gaps under 4 eV, HSE06 with the coupling was 0.2 eV narrower than measured on average, and it can be 1 eV narrower in an ionic crystal."], "structure": {"cell": {"a": 4.499, "c": 15.027}, "sites": [["K", "2a", 0, 0, 0], ["Li", "2c", 0, 0.5, 0.25], ["Hg", "2d", 0, 0.5, 0.75], ["Te", "4e", 0, 0, 0.3674]], "relaxed_in": "r²SCAN+rVV10", "starting_structure": "a calculated one from the Alexandria database"}, "values": {"band_gap_eV": 1.34, "gap_type": "direct", "valence_top_at": "Γ", "conduction_bottom_at": "Γ", "least_direct_gap_eV": 1.34, "band_gap_with_spin_orbit_eV": 1.14, "least_direct_gap_with_spin_orbit_eV": 1.14}, "ground_state": {"method": "r²SCAN+rVV10", "program": "dft", "energy_above_hull_meV_per_atom": 0, "band_gap_eV": 0.99, "band_gap_with_spin_orbit_eV": 0.82, "magnetic_order": "none"}, "run_times": {"this_property": ["HSE06 single point with band energies (5 atoms, 147 k-points, bands at 4 k-points): 30 s on 16 vCPUs (Intel Xeon).", "HSE06 single point (5 atoms, 32 k-points): 9 s on 16 vCPUs (Intel Xeon).", "HSE06+SOC single point (5 atoms, 32 k-points): 25 s on 16 vCPUs (Intel Xeon).", "Together these used 17 vCPU-minutes."]}}